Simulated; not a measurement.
{"formula": "ZrSi2", "space_group": "Cmcm", "property": "the elastic constants, and the bulk, shear and Young's moduli", "method": {"name": "small strains, starting from the crystal as relaxed in PBEsol", "program": "our DFT code", "run_in": "PBEsol", "as_run": ["Our DFT code strained the relaxed crystal, in PBEsol."], "in_general": "The cell is strained slightly along each independent direction, its atoms are relaxed, and the elastic constants are read from the stresses, in the ground state's own method and magnetic order. The moduli are Hill's means for a dense polycrystal at 0 K. They say how a perfect crystal gives at first, and nothing of when it yields or breaks. Our DFT code, VASP or ABINIT gives the forces and stresses, and our own scripts fit the constants to them. Outside our DFT code they also relax the atoms, and they correct VASP's stress for its cutoff."}, "notes": ["Our DFT code strained the relaxed crystal, in PBEsol."], "values": {"bulk_modulus_in_GPa": 136, "shear_modulus_in_GPa": 103, "Young's_modulus_in_GPa": 246}, "structure": {"cell": {"a": 3.674, "b": 14.568, "c": 3.656}, "sites": [["Zr", "4c", 0, 0.1048, 0.25], ["Si", "4c", 0, 0.446, 0.25], ["Si", "4c", 0, 0.7498, 0.25]], "relaxed_in": "PBEsol", "starting_structure": "a measured one from the Crystallography Open Database"}, "notes_on_the_results": {"notes": ["Elastic constants in GPa (atoms relaxed under strains of about 2%, x along a and y in the plane of a and b): C₁₁ = 252, C₁₂ = 83.5, C₁₃ = 98.0, C₂₂ = 194, C₂₃ = 71.0, C₃₃ = 295, C₄₄ = 115, C₅₅ = 136, C₆₆ = 117.", "A polycrystal, by Hill's mean: bulk modulus 136 GPa, shear modulus 103 GPa, Young's modulus 246 GPa, Poisson's ratio 0.20."]}, "run_times": {"this_calculation": ["Our DFT code, PBEsol relaxation in a fixed cell for the elastic constants, 6 runs (6 atoms, 6,156 k-points): from 40 s to 77 s (both of those: 5 steps) on 16 vCPUs, summing to 5.8 min."]}}